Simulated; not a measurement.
{"material": "amorphous Hf₂Y₂O₇ on Si", "family": "amorphous insulators on silicon, germanium and other cubic channels", "design": {"channel": "Si", "host": "Y", "guest": "Hf", "share": 0.5, "nitrogen": 0}, "what": "one cell of amorphous Hf₂Y₂O₇", "formula": "Hf18Y18O63", "method": "Quenched from the melt with the learned potential PET-MAD, which also gave the vibrations, and relaxed with its cell in r²SCAN (our DFT code). The gap with vibrations is from one snapshot, so its difference from the gap at rest is noisy. A gap is at Γ. It passes over one filled level for every 20 anions, and up to as many empty ones that are spread over fewer than ten atoms. The optical permittivity is from r²SCAN in VASP.", "check_against_measurements": {"summary": "This method failed its check, against internal photoemission from one group on 12 channels and photoemission from seven groups on silicon. Between channels, a change in the insulator's conduction edge over the channel's valence edge was 0.68 eV off (root mean square), where 0.5 was allowed and predicting no change gives 0.70. A change of insulator was 0.69 eV off for electrons, against 0.64, and 0.87 for holes, against 0.92. Without silica, both were about twice as far off as predicting no change. Against internal photoemission, the conduction edges of insulators other than silica lay 0.5 eV too low on silicon, on average, and 0.5 eV too high on germanium. Barriers for holes were 0.7 eV too high on average, and Al₂O₃'s and HfO₂'s on silicon 0.9 to 2.3 eV too high. Nine of the alloy channels weren't compared, SiGe among them. The channel's gap, which the barrier for electrons subtracts, is unchecked, as are the density, the permittivity and the bonds.", "properties": {}}, "caveats": ["By our own rule, a cell is partly crystallised if its cations' strongest Bragg peak is over half a perfect crystal's. Glassy ones have 0.15 to 0.4 of it, and some lie between.", "The hybrid's gaps of these glasses can miss those of real films by about 2 eV either way. Silica's is 9.9 eV against a measured 8.9 (Afanas'ev and Stesmans, 2000)."], "quench_ps": 14.1, "partly_crystallised": false, "density_g_cm3": 7.103, "optical_permittivity_zz": 3.992, "gap_ev": {"r2scan": 4.504, "hse06": 5.541, "dielectric_dependent_pbe0": 6.298, "dielectric_dependent_pbe0_with_vibrations": 6.254}, "cations": {"Hf": {"anions_around": 6.222, "median_bond_angstrom": 2.11}, "Y": {"anions_around": 6.833, "median_bond_angstrom": 2.317}}, "largest_force_left_ev_angstrom": 0.023, "structure_from_learned_potential": {"lattice_angstrom": [[11.108, 0.0, 0.0], [0.0, 11.108, 0.0], [0.0, 0.0, 11.108]], "sites_fractional": [["Hf", 0.2697, 0.5017, 0.2745], ["O", 0.8434, 0.54, 0.6213], ["O", 0.0125, 0.2133, 0.7897], ["Y", 0.2307, 0.2524, 0.0999], ["Hf", 0.2776, 0.8282, 0.6814], ["Y", 0.8211, 0.1332, 0.7037], ["Y", 0.51, 0.4766, 0.4829], ["Hf", 0.2199, 0.5584, 0.6061], ["O", 0.8228, 0.313, 0.5704], ["O", 0.1726, 0.0825, 0.0132], ["O", 0.5979, 0.8085, 0.6012], ["Y", 0.1113, 0.0761, 0.6718], ["O", 0.655, 0.5163, 0.8493], ["O", 0.246, 0.3364, 0.9084], ["O", 0.9709, 0.9514, 0.0647], ["Y", 0.8147, 0.0022, 0.1846], ["Y", 0.827, 0.8677, 0.8782], ["O", 0.375, 0.6507, 0.3297], ["Hf", 0.026, 0.6347, 0.074], ["Y", 0.6378, 0.1574, 0.9558], ["O", 0.6675, 0.0974, 0.5722], ["O", 0.0558, 0.153, 0.217], ["O", 0.4544, 0.8938, 0.0915], ["O", 0.399, 0.5175, 0.8095], ["Y", 0.239, 0.2934, 0.4792], ["Hf", 0.4807, 0.7656, 0.4573], ["O", 0.698, 0.0144, 0.8147], ["O", 0.6145, 0.6579, 0.4094], ["Y", 0.3355, 0.9799, 0.935], ["Hf", 0.7443, 0.6986, 0.5735], ["Hf", 0.3296, 0.7724, 0.1782], ["O", 0.1091, 0.5414, 0.9326], ["O", 0.2079, 0.6276, 0.1452], ["O", 0.2183, 0.8585, 0.0651], ["Hf", 0.9924, 0.1096, 0.9564], ["Hf", 0.6825, 0.2329, 0.453], ["O", 0.6359, 0.3878, 0.3603], ["Hf", 0.4799, 0.0444, 0.2114], ["O", 0.5829, 0.3324, 0.5979], ["O", 0.893, 0.4819, 0.3542], ["Hf", 0.9671, 0.4527, 0.5089], ["O", 0.1932, 0.8438, 0.3011], ["O", 0.6345, 0.0442, 0.1234], ["O", 0.6468, 0.7736, 0.9069], ["O", 0.3929, 0.9262, 0.5517], ["Y", 0.5475, 0.9915, 0.6904], ["Y", 0.3044, 0.5326, 0.9741], ["O", 0.0466, 0.6286, 0.5477], ["O", 0.7267, 0.8186, 0.1777], ["O", 0.3794, 0.374, 0.3545], ["O", 0.9823, 0.9571, 0.3152], ["O", 0.9019, 0.5042, 0.1044], ["Y", 0.525, 0.3326, 0.2056], ["O", 0.1826, 0.6865, 0.7359], ["O", 0.7191, 0.2745, 0.811], ["Y", 0.5272, 0.6594, 0.7797], ["Hf", 0.9873, 0.1205, 0.4023], ["O", 0.1764, 0.489, 0.437], ["O", 0.2122, 0.9564, 0.7844], ["O", 0.3428, 0.4239, 0.594], ["O", 0.1396, 0.3925, 0.2134], ["O", 0.4608, 0.1198, 0.8328], ["O", 0.3617, 0.4221, 0.1277], ["O", 0.9748, 0.7059, 0.2303], ["O", 0.4357, 0.8853, 0.3245], ["O", 0.3698, 0.6794, 0.5776], ["Y", 0.0268, 0.7778, 0.4105], ["O", 0.0362, 0.2959, 0.437], ["Hf", 0.0618, 0.3733, 0.8611], ["Hf", 0.2732, 0.9626, 0.4157], ["O", 0.0256, 0.288, 0.0183], ["Hf", 0.7538, 0.4693, 0.9884], ["O", 0.258, 0.2075, 0.6561], ["Hf", 0.1179, 0.9757, 0.1711], ["O", 0.6166, 0.5674, 0.6287], ["O", 0.8361, 0.7474, 0.4327], ["O", 0.4214, 0.8425, 0.7955], ["Y", 0.7881, 0.6371, 0.269], ["O", 0.4323, 0.1776, 0.0964], ["O", 0.8917, 0.4567, 0.8504], ["Y", 0.3833, 0.3085, 0.7589], ["O", 0.1716, 0.103, 0.4592], ["O", 0.4317, 0.6701, 0.0595], ["O", 0.9411, 0.7167, 0.942], ["O", 0.2868, 0.0553, 0.2481], ["O", 0.5486, 0.1603, 0.3343], ["O", 0.8405, 0.7662, 0.7102], ["O", 0.0932, 0.4456, 0.6842], ["Hf", 0.5959, 0.757, 0.0695], ["O", 0.9515, 0.0036, 0.8128], ["O", 0.6688, 0.3332, 0.064], ["Hf", 0.7183, 0.417, 0.6985], ["O", 0.9456, 0.0648, 0.5634], ["O", 0.6726, 0.5911, 0.1026], ["Y", 0.9566, 0.3377, 0.2157], ["O", 0.1612, 0.8792, 0.5415], ["O", 0.8286, 0.1267, 0.0215], ["Y", 0.9813, 0.6293, 0.7606], ["O", 0.8226, 0.1736, 0.3332]]}, "structure_after_r2scan": {"lattice_angstrom": [[10.986, -0.154, -0.044], [-0.154, 11.286, -0.094], [-0.044, -0.094, 10.979]], "sites_fractional": [["Hf", 0.2695, 0.5015, 0.276], ["O", 0.8473, 0.5409, 0.6174], ["O", 0.0105, 0.2136, 0.7887], ["Y", 0.2275, 0.2558, 0.0975], ["Hf", 0.2767, 0.8302, 0.6827], ["Y", 0.8217, 0.1353, 0.7045], ["Y", 0.5154, 0.4741, 0.4818], ["Hf", 0.2352, 0.5542, 0.6243], ["O", 0.8249, 0.3132, 0.5728], ["O", 0.172, 0.082, 0.0124], ["O", 0.601, 0.804, 0.6051], ["Y", 0.1109, 0.0729, 0.6728], ["O", 0.6328, 0.5046, 0.8508], ["O", 0.2463, 0.3404, 0.9039], ["O", 0.9631, 0.9532, 0.0591], ["Y", 0.8134, 0.0049, 0.1868], ["Y", 0.8342, 0.8666, 0.8802], ["O", 0.3749, 0.6551, 0.327], ["Hf", 0.0232, 0.6311, 0.0748], ["Y", 0.6399, 0.1571, 0.9569], ["O", 0.6657, 0.0976, 0.5724], ["O", 0.0536, 0.1512, 0.2125], ["O", 0.4547, 0.8916, 0.0898], ["O", 0.3671, 0.5394, 0.7889], ["Y", 0.2403, 0.2942, 0.4784], ["Hf", 0.4816, 0.7645, 0.4544], ["O", 0.7024, 0.014, 0.8202], ["O", 0.6142, 0.654, 0.4104], ["Y", 0.3377, 0.9836, 0.9376], ["Hf", 0.7469, 0.6961, 0.5747], ["Hf", 0.3274, 0.7735, 0.1761], ["O", 0.105, 0.5405, 0.9305], ["O", 0.2061, 0.6246, 0.1453], ["O", 0.2135, 0.8568, 0.0643], ["Hf", 0.992, 0.1134, 0.9591], ["Hf", 0.6829, 0.2332, 0.4559], ["O", 0.6404, 0.3849, 0.3591], ["Hf", 0.4783, 0.0437, 0.2121], ["O", 0.5849, 0.3312, 0.5966], ["O", 0.8975, 0.4823, 0.3513], ["Hf", 0.9759, 0.4564, 0.5065], ["O", 0.1931, 0.8436, 0.302], ["O", 0.6341, 0.0461, 0.1248], ["O", 0.6505, 0.7696, 0.9037], ["O", 0.3961, 0.9229, 0.5524], ["Y", 0.55, 0.9874, 0.6937], ["Y", 0.3013, 0.5332, 0.9727], ["O", 0.0561, 0.6293, 0.548], ["O", 0.7247, 0.8201, 0.18], ["O", 0.38, 0.3751, 0.3519], ["O", 0.9839, 0.9574, 0.3144], ["O", 0.897, 0.5011, 0.1032], ["Y", 0.5216, 0.328, 0.2063], ["O", 0.1823, 0.6916, 0.7413], ["O", 0.7179, 0.2741, 0.8117], ["Y", 0.5228, 0.6631, 0.774], ["Hf", 0.9896, 0.1219, 0.4006], ["O", 0.1857, 0.4877, 0.445], ["O", 0.2149, 0.9583, 0.7847], ["O", 0.3522, 0.4174, 0.5952], ["O", 0.1372, 0.3914, 0.2161], ["O", 0.4634, 0.1187, 0.8313], ["O", 0.3628, 0.4235, 0.1263], ["O", 0.9744, 0.7065, 0.2299], ["O", 0.4374, 0.8864, 0.3241], ["O", 0.3723, 0.6817, 0.5782], ["Y", 0.029, 0.7771, 0.4151], ["O", 0.0375, 0.2968, 0.4354], ["Hf", 0.0578, 0.374, 0.8581], ["Hf", 0.2746, 0.9638, 0.4173], ["O", 0.031, 0.2905, 0.0179], ["Hf", 0.7441, 0.4691, 0.987], ["O", 0.2601, 0.206, 0.6572], ["Hf", 0.1151, 0.9735, 0.1696], ["O", 0.6209, 0.5652, 0.6318], ["O", 0.8373, 0.7471, 0.433], ["O", 0.4231, 0.8458, 0.7975], ["Y", 0.7876, 0.6348, 0.269], ["O", 0.4294, 0.1724, 0.0947], ["O", 0.8822, 0.4559, 0.8448], ["Y", 0.389, 0.3032, 0.7579], ["O", 0.1736, 0.1035, 0.4575], ["O", 0.4283, 0.671, 0.0545], ["O", 0.9402, 0.7139, 0.9442], ["O", 0.2853, 0.0507, 0.2475], ["O", 0.5432, 0.1606, 0.3382], ["O", 0.8488, 0.7657, 0.7101], ["O", 0.093, 0.4453, 0.685], ["Hf", 0.5959, 0.7561, 0.0674], ["O", 0.9533, 0.0068, 0.8119], ["O", 0.6657, 0.3337, 0.066], ["Hf", 0.7231, 0.4171, 0.7007], ["O", 0.9439, 0.0676, 0.5616], ["O", 0.6693, 0.5931, 0.1001], ["Y", 0.9491, 0.3331, 0.2129], ["O", 0.1595, 0.8859, 0.5443], ["O", 0.8322, 0.1389, 0.0322], ["Y", 0.9848, 0.6295, 0.7602], ["O", 0.8221, 0.1727, 0.3333]]}, "run_times": ["r²SCAN and HSE06 on the channel's crystal in our DFT code (8 atoms): 26 s on 16 vCPUs (Intel Xeon).", "melt, quench and vibrations of the glass with PET-MAD, 6 runs (99 atoms): 831 to 927 s each on 4 vCPUs (Intel Xeon).", "r²SCAN relaxation of the glass in our DFT code, 6 runs (99 atoms): 112 to 301 s each on 16 vCPUs (AMD EPYC, Intel Xeon).", "levels of the glass in our DFT code, once with HSE06 and twice with dielectric-dependent PBE0, 6 runs (99 atoms): 342 to 863 s each on 16 vCPUs (AMD EPYC, Intel Xeon).", "melt and quench of the insulator on the channel with PET-MAD, 10 runs (214 atoms): 691 to 1,792 s each on 16 vCPUs (AMD EPYC, Intel Xeon).", "r²SCAN relaxation of the stack in our DFT code, 10 runs (214 atoms): 121 to 321 s each on 16 vCPUs (AMD EPYC, Intel Xeon)."]}